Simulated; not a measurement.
{"formula": "CdSnP2", "space_group": "I-42d", "property": "the electronic and static permittivities, Born charges and optical vibrations at Γ", "method": {"name": "the dielectric response, starting from the crystal as relaxed in RPBE", "program": "our DFT code", "as_run": ["Our DFT code calculated the response to a field and the vibrations at Γ by perturbation theory in RPBE, for the relaxed crystal. The k-mesh may be coarse for the vibrations. It wasn't refined further, since a small error in their forces would change the static permittivity by under 4%."], "in_general": "Perturbation theory gives the electronic permittivity and, except in most magnets, the Born charges. Where it can't take the ground state's functional, another stands in. Harmonic vibrations give the ions' part. Against measurements, r²SCAN's electronic permittivity was typically 5% off (HSE06's 2%), at worst 31% high or 66% low, and the top frequency 3%. Across 120 crystals, r²SCAN's static permittivity was typically 4% off below 20, and 21% above. Our DFT code gives the electrons' response and force constants. A repeat uses VASP. Our own scripts take slopes where runs give only forces or Berry phases, impose symmetry and sum rules, find the modes, and apply Gonze and Lee's formulas.", "caveats": ["In our tests r²SCAN's ε∞ was 7% above measurement in GaAs, but 29% in Cu₂O, whose band edge has d states."]}, "notes": ["Our DFT code calculated the response to a field and the vibrations at Γ by perturbation theory in RPBE, for the relaxed crystal. The k-mesh may be coarse for the vibrations. It wasn't refined further, since a small error in their forces would change the static permittivity by under 4%."], "caution": "Some of these results are doubtful; see the notes after them.", "values": {"electronic_permittivity": null, "static_permittivity": null, "refractive_index": null, "birefringence": null, "lowest_optical_vibration_at_Γ_in_cm⁻¹": null, "highest_vibration_at_Γ_without_the_longitudinal_shift_in_cm⁻¹": null, "highest_vibration_at_Γ_with_the_longitudinal_shift_in_cm⁻¹": null}, "structure": {"cell": {"a": 6.045, "c": 11.828}, "sites": [["Cd", "4a", 0, 0, 0], ["Sn", "4b", 0, 0, 0.5], ["P", "8d", 0.2581, 0.25, 0.125]], "relaxed_in": "RPBE", "starting_structure": "a calculated one from the Materials Project"}, "notes_on_the_results": {"notes": ["This tool's values are printed only as calculated, and are too unsure to count as results. In RPBE the least direct gap is only 0.23 eV, which is under the limit that we set for relying on the response to a field. The response to a field didn't converge with the k-points. Our DFT code puts the error of ε∞ at 9.6.", "Electronic permittivity ε∞, with the ions held: 13.11 in the plane of a and b and 14.12 along c, with a mean of 13.45. Well below the gap and above the vibrations, the mean gives a refractive index of 3.667, and the birefringence is 0.137, with the higher index for a field along c. In RPBE, whose gaps are usually too narrow, the least direct gap is only 0.23 eV, so the index and the figures that follow from it may be too large. In our tests r²SCAN's ε∞ was 7% above measurement in GaAs, but 29% in Cu₂O, whose band edge has d states.", "Born charges in e, as means over directions: Cd +2.24, Sn +2.67, P −2.45.", "Static permittivity, with the ions free and the cell held: 16.5 in the plane of a and b and 17.3 along c, with a mean of 16.8. Of the 3.33 that the ions add to the mean, 1.02 comes from the vibration at 283 cm⁻¹ (kinetic energy 79% P and 19% Sn), 0.89 from that at 254 cm⁻¹ (83% P and 11% Cd) and 0.69 from that at 253 cm⁻¹ (87% P and 12% Cd). The lowest vibration that adds 0.1 or more is at 135 cm⁻¹ (52% Sn and 44% Cd), and adds 0.24. The polar vibrations' mean frequency, weighted by what each adds and taken over inverse squares, is 226 cm⁻¹. That leaves out those under 89 cm⁻¹, which together add only 0.02.", "Optical vibrations at Γ, without the longitudinal shift, in cm⁻¹: 58* (×2), 70*, 72, 89* (×2), 135* (×2), 162, 253* (×2), 254*, 261, 271, 283* (×2), 297, 306* (×2), 308, 318*. Those marked * are infrared-active. The lowest one's kinetic energy is 75% Cd, 13% Sn and 11% P, and the highest one's 88% P and 11% Sn. With the field that a long polar wave brings, the highest frequency in any direction is 326 cm⁻¹."], "on_the_method": {"caveats": ["This tool's values are printed only as calculated, and are too unsure to count as results.", "In RPBE, whose gaps are usually too narrow, the least direct gap is only 0.23 eV, so the index and the figures that follow from it may be too large."]}}, "run_times": {"this_calculation": ["Our DFT code, RPBE DFPT Γ-point phonons, permittivity and Born charges with their ground state (8 atoms, 200 k-points, 6,240-point non-uniform k-mesh for the field's response in a reduced basis): 10 min on 32 vCPUs (AMD EPYC).", "Our DFT code, RPBE DFPT permittivity and Born charges with their ground state (8 atoms, 800 k-points, 13,600-point non-uniform k-mesh for the field's response in a reduced basis): 32 min on 32 vCPUs (AMD EPYC).", "Together these used 23 vCPU-hours."]}}